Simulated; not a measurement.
{"subject": "A step of wet etching: the Si–C bond of Si(OH)₃–CH₂Si(OH)₃, attacked in water by F⁻, with 3 further water molecules", "context": "The cluster is a free molecule that stands for one site of SiC or SiCO, with no lattice to hold it. The etchant is met in ammonium fluoride and buffered HF. Clusters and etchants are crossed systematically, so this needn't be a workable etch, and one step's rate isn't a film's etch rate.", "cluster_smiles": "O[Si](O)(O)[CH2:2][Si:1](O)(O)O", "etchant_smiles": "[F-:3]", "numbered_atoms": "1 is the centre, 2 leaves it, and 3 or an atom like it attacks. Protons on N, O, S and halogens are free to move, so the names are of the starting forms.", "total_charge": -1, "method": {"search": "A learned potential (OrbMol-v2), with a correction for the solvent that we fitted to DFT, searched at random for the complexes, intermediates and saddles, with protons passing directly or by way of the other molecules. It kept only paths on which the named etchant breaks the named bond, though a water may bind the centre too, and which leave the cluster's other bonds whole. So an attack by another of the molecules, on another bond or on a capping group may be faster. Most of that search ran on a quicker network that we taught to copy the potential, which then refined the lowest. All structures are closed shells, so no path by way of radicals, or of the solid's own electrons and holes, was searched.", "structures_and_vibrations": "B3LYP-D4 in PySCF, in a C-PCM continuum of water with SMD's radii (but at least 2 Å for metals), then converged the lowest candidates, followed each saddle downhill to both its ends by relaxations in short steps, and gave the vibrations, by differences of its forces. Its basis is def2-SVP on H to F, and def2-TZVP on heavier atoms without the main groups' f functions, with diffuse functions on N, chalcogens and halogens. Every structure, vibration and energy here is from DFT or beyond. ", "energies": "Final energies are single points by PySCF, in the def2-TZVPD basis with density fitting, in SMD's continuum of water at 25 °C, with SMD18's radii for Br and I and at least 2 Å for each metal. Elements past Kr have def2's scalar-relativistic core potentials, and there is no other relativity, no spin–orbit coupling and no counterpoise correction. The second continuum is C-PCM, with 1.2 times the van der Waals radii (1.32 Å for H, and at least 2.4 Å for metals) and no surface tensions. The values in a vacuum are on the same structures. There most ions with two or more negative charges don't bind their last electrons, which only the basis holds in. CCSD(T) is a composite estimate of its basis limit in a vacuum, with ωB97M-V's solvation energy added: Hartree–Fock in quadruple zeta, MP2's correlation extrapolated from triple and quadruple zeta (both by PySCF), and Psi4's DLPNO-CCSD(T) less its local MP2 in triple zeta, with its normal cut-offs, but for a tight one on pairs and looser ones on triples. The bases are jun-cc-pV(n+d)Z for H, B to F and Al to Cl, cc-pwCVnZ for the d block, and aug-cc-pwCVnZ less its highest diffuse shell for the heavier p block, with core potentials from Cu on. The d block's outer cores and the heavier p block's d shells are correlated, and other cores are frozen. On 14 small reactions of ours, the local approximation was 0.014 eV (0.6% of their mean size) from canonical CCSD(T) on average, and at most 0.04 eV (3%), and bound every complex a little too weakly.", "charges_and_bond_orders": "Charges, Wiberg's bond orders (both in intrinsic atomic orbitals) and frontier levels are ωB97M-V's in SMD. Atoms are numbered by their lines in that point's own structure, and angles are in degrees.", "free_energies": "A free energy adds to each method's energy the zero-point and thermal terms of a rigid rotor and harmonic oscillator, with Grimme's free-rotor entropy for soft modes, at 1 mol/L. Each state is the lowest arrangement that was found for it, with no symmetry number or entropy of conformers, so values are for one bond. Changes of conformer and of hydrogen bonds, the moves of protons away from an intermediate's centre or within the reactants' and products' complexes, and a metal's uptake of water are all taken to be fast.", "barriers_and_rates": "The barrier is the largest rise in free energy along the path, from the separate reactants, their complex, or any intermediate that is reached before that rise's top. B3LYP-D4, with estimated thermal terms, judges which minima off the path are so reached. But where such a minimum seemed deep enough to raise the barrier, and its way in lay within about 30 kJ/mol of that top, ωB97M-V at 25 °C settles it for all methods. Every method's barrier is along the path that is lowest by ωB97M-V, which needn't be its own lowest. Rates are Eyring's, with no tunnelling or recrossing. The continuum is that of pure water at 25 °C at every temperature, which is a rough stand-in for a hot or concentrated bath, and its own entropy is counted in the energy. Bringing molecules together costs a gas's entropy here, so a barrier from the separate reactants probably grows too fast with temperature, by roughly 15 kJ/mol in 100 K, and these rates give no reliable activation energy."}, "known_errors": "These calculations missed their check against measurements, in every method. On 31 measured rates of molecules in water, ωB97M-V's barriers are 13 kJ/mol (17%) off on average, which is over a hundredfold in rate. It orders 49 of 53 clearly different pairs of molecules' rates rightly, but its differences are about as far off as the measured ones are large. Against 19 etch rates of Si, Ge and their compounds, each taken as one site's barrier, it's 27 kJ/mol (30%) off, and orders only 16 of 21 clear pairs rightly, so it doesn't predict selectivities. Its 22 activation energies are 30 kJ/mol (51%) too low on average. No molecule tested an oxidation, fluoride's attack on Si, or any bond of Si or Ge but Si–O, and nothing tested HfO₂, ZrO₂, a low-k film or any III–V compound but AlN. In our own tests, three new searches in place of the one, with an earlier and less thorough way of following them up, moved 102 barriers by 4 kJ/mol (6%) on average, 13 of them by over 10, and by at most 26. Converging and vibrating the structures again in a triple-zeta basis on every atom moved 21 smaller cases' barriers by 1.2 kJ/mol (1.4%) on average, and by at most 4. The forces leave out the grid's response. Adding it, on a finer grid, moved 34 structures' free energies by 0.3 kJ/mol on average (0.4% of a typical barrier), and by at most 3.", "separate_reactants": {"about": "The zero of every level is the cluster alone at 1 mol/L, and the etchant together with its waters at 1 mol/L, each in the continuum.", "cluster": {"centre": "Si6", "centre's_charge": 1.86, "centre's_neighbours": [{"atoms": "Si6–C5", "group": "CH₂(Si), which leaves", "length_ang": 1.85, "bond_order": 0.76, "charge": -1.21}, {"atoms": "Si6–O7", "group": "OH", "length_ang": 1.653, "bond_order": 0.73, "charge": -0.91, "hydrogen_bonds_accepted": 1, "angle_from_the_leaving_atom": 104}, {"atoms": "Si6–O8", "group": "OH", "length_ang": 1.646, "bond_order": 0.75, "charge": -0.92, "hydrogen_bonds_accepted": 0, "angle_from_the_leaving_atom": 112}, {"atoms": "Si6–O9", "group": "OH", "length_ang": 1.643, "bond_order": 0.76, "charge": -0.91, "hydrogen_bonds_accepted": 0, "angle_from_the_leaving_atom": 116}], "highest_filled_eV": -10.774, "lowest_empty_eV": 0.57, "imaginary_modes_counted_as_real_per_cm": ["9i"]}, "etchant_with_its_waters": {"molecules": "F⁻ + 3 H₂O", "highest_filled_eV": -11.043, "imaginary_modes_counted_as_real_per_cm": ["44i"]}}, "mechanism": "associative: the centre takes a new group, and the bond breaks afterwards", "lowest_path_found": [{"point": "the reactants' complex", "molecules": "Si₂CH₈O₆ + F⁻ + 3 H₂O", "free_energy_at_25_C_kJ_per_mol": {"ωB97M-V": 10.8, "PBE0-D3(BJ)": 2.6, "r²SCAN-D4": -3.3, "LC-ωPBE-D3(BJ)": 14.7, "ωB97M-V in C-PCM": 2.8}, "energy_without_thermal_terms_by_ωB97M-V_kJ_per_mol": -76.3, "centre": "Si6", "centre's_charge": 1.84, "centre's_neighbours": [{"atoms": "Si6–C5", "group": "CH₂(Si), which leaves", "length_ang": 1.854, "bond_order": 0.76, "charge": -1.21}, {"atoms": "Si6–O7", "group": "OH", "length_ang": 1.654, "bond_order": 0.72, "charge": -0.92, "hydrogen_bonds_accepted": 1, "angle_from_the_leaving_atom": 111}, {"atoms": "Si6–O8", "group": "OH", "length_ang": 1.652, "bond_order": 0.75, "charge": -0.91, "hydrogen_bonds_accepted": 0, "angle_from_the_leaving_atom": 106}, {"atoms": "Si6–O9", "group": "OH", "length_ang": 1.635, "bond_order": 0.78, "charge": -0.95, "hydrogen_bonds_accepted": 0, "angle_from_the_leaving_atom": 114}]}, {"point": "saddle 1", "what": "Between the two ends of its descents, Si6–F10 forms.", "unstable_mode_per_cm": "129i", "that_mode_mostly_changes": ["Si6–F10"], "free_energy_at_25_C_kJ_per_mol": {"ωB97M-V": 37.0, "PBE0-D3(BJ)": 40.0, "r²SCAN-D4": 31.5, "LC-ωPBE-D3(BJ)": 46.0, "ωB97M-V in C-PCM": 35.1}, "energy_without_thermal_terms_by_ωB97M-V_kJ_per_mol": -45.7, "centre": "Si6", "centre's_charge": 1.81, "centre's_neighbours": [{"atoms": "Si6–C5", "group": "CH₂(Si), which leaves", "length_ang": 1.869, "bond_order": 0.75, "charge": -1.19}, {"atoms": "Si6–O7", "group": "OH", "length_ang": 1.681, "bond_order": 0.69, "charge": -0.89, "hydrogen_bonds_accepted": 1, "angle_from_the_leaving_atom": 119}, {"atoms": "Si6–O8", "group": "OH", "length_ang": 1.667, "bond_order": 0.74, "charge": -0.91, "hydrogen_bonds_accepted": 0, "angle_from_the_leaving_atom": 120}, {"atoms": "Si6–O9", "group": "OH", "length_ang": 1.71, "bond_order": 0.63, "charge": -0.9, "hydrogen_bonds_accepted": 1, "angle_from_the_leaving_atom": 98}, {"atoms": "Si6–F10", "group": "F", "length_ang": 2.124, "bond_order": 0.24, "charge": -0.65, "hydrogen_bonds_accepted": 2, "angle_from_the_leaving_atom": 85}]}, {"point": "intermediate 1", "what": "an adduct", "molecules": "Si₂CH₈O₆F⁻ + 3 H₂O", "free_energy_at_25_C_kJ_per_mol": {"ωB97M-V": 35.6, "PBE0-D3(BJ)": 38.3, "r²SCAN-D4": 29.5, "LC-ωPBE-D3(BJ)": 44.5, "ωB97M-V in C-PCM": 30.9}, "energy_without_thermal_terms_by_ωB97M-V_kJ_per_mol": -54.6, "centre": "Si6", "centre's_charge": 1.82, "centre's_neighbours": [{"atoms": "Si6–C5", "group": "CH₂(Si), which leaves", "length_ang": 1.885, "bond_order": 0.72, "charge": -1.18}, {"atoms": "Si6–O7", "group": "OH", "length_ang": 1.775, "bond_order": 0.55, "charge": -0.9, "hydrogen_bonds_accepted": 1, "angle_from_the_leaving_atom": 93}, {"atoms": "Si6–O8", "group": "OH", "length_ang": 1.69, "bond_order": 0.71, "charge": -0.92, "hydrogen_bonds_accepted": 0, "angle_from_the_leaving_atom": 121}, {"atoms": "Si6–O9", "group": "OH", "length_ang": 1.708, "bond_order": 0.65, "charge": -0.88, "hydrogen_bonds_accepted": 1, "angle_from_the_leaving_atom": 120}, {"atoms": "Si6–F10", "group": "F", "length_ang": 1.79, "bond_order": 0.42, "charge": -0.65, "hydrogen_bonds_accepted": 1, "angle_from_the_leaving_atom": 91}]}, {"point": "saddle 2", "what": "Between the two ends of its descents, Si6–C5 breaks and H20 moves from O8 to C5.", "unstable_mode_per_cm": "251i", "that_mode_mostly_changes": ["C5–H20", "C5–Si6"], "free_energy_at_25_C_kJ_per_mol": {"ωB97M-V": 125.1, "PBE0-D3(BJ)": 123.7, "r²SCAN-D4": 113.8, "LC-ωPBE-D3(BJ)": 146.2, "ωB97M-V in C-PCM": 115.9}, "energy_without_thermal_terms_by_ωB97M-V_kJ_per_mol": 41.4, "centre": "Si6", "centre's_charge": 1.95, "centre's_neighbours": [{"atoms": "Si6–C5", "group": "CH₂(Si), which leaves", "length_ang": 2.849, "bond_order": 0.14, "charge": -1.29}, {"atoms": "Si6–O7", "group": "OH", "length_ang": 1.635, "bond_order": 0.75, "charge": -0.91, "hydrogen_bonds_accepted": 1, "angle_from_the_leaving_atom": 87}, {"atoms": "Si6–O8", "group": "OH", "length_ang": 1.65, "bond_order": 0.72, "charge": -0.92, "hydrogen_bonds_accepted": 1, "angle_from_the_leaving_atom": 72}, {"atoms": "Si6–O9", "group": "OH", "length_ang": 1.643, "bond_order": 0.75, "charge": -0.91, "hydrogen_bonds_accepted": 0, "angle_from_the_leaving_atom": 82}, {"atoms": "Si6–F10", "group": "F", "length_ang": 1.629, "bond_order": 0.59, "charge": -0.61, "hydrogen_bonds_accepted": 0, "angle_from_the_leaving_atom": 172}], "other_changing_bonds": [{"atoms": "C5–H20", "length_ang": 1.963, "bond_order": 0.1}]}, {"point": "the products' complex", "molecules": "SiCH₆O₃ + SiH₂O₃F⁻ + 3 H₂O", "free_energy_at_25_C_kJ_per_mol": {"ωB97M-V": -64.4, "PBE0-D3(BJ)": -65.9, "r²SCAN-D4": -81.2, "LC-ωPBE-D3(BJ)": -50.3, "ωB97M-V in C-PCM": -78.3}, "energy_without_thermal_terms_by_ωB97M-V_kJ_per_mol": -151.1, "centre": "Si6", "centre's_charge": 1.94, "centre's_neighbours": [{"atoms": "Si6–C5", "group": "CH₃(Si), which leaves", "length_ang": 6.304, "bond_order": 0, "charge": -0.93}, {"atoms": "Si6–O7", "group": "OH", "length_ang": 1.661, "bond_order": 0.68, "charge": -0.9, "hydrogen_bonds_accepted": 1}, {"atoms": "Si6–O8", "group": "OH", "length_ang": 1.637, "bond_order": 0.75, "charge": -0.95, "hydrogen_bonds_accepted": 0}, {"atoms": "Si6–O9", "group": "O", "length_ang": 1.575, "bond_order": 0.98, "charge": -1.08, "hydrogen_bonds_accepted": 2}, {"atoms": "Si6–F10", "group": "F", "length_ang": 1.629, "bond_order": 0.59, "charge": -0.61, "hydrogen_bonds_accepted": 0}]}], "barrier": {"at_25_C_kJ_per_mol": {"ωB97M-V": 125.1, "PBE0-D3(BJ)": 123.7, "r²SCAN-D4": 117.1, "LC-ωPBE-D3(BJ)": 146.2, "ωB97M-V in C-PCM": 115.9}, "range_over_the_methods_kJ_per_mol": 30.3, "that_range_as_percent_of_ωB97M-V's_barrier": 24, "by_ωB97M-V_it_runs": "from the separate reactants to saddle 2", "its_parts_by_ωB97M-V_kJ_per_mol": {"energy_in_a_vacuum": -62.6, "the_continuum": 104.1, "zero_point_energy": 16.2, "thermal_enthalpy": -8.1, "minus_T_times_entropy": 75.6}, "the_same_rise_by_the_structures'_B3LYP-D4_kJ_per_mol": 136.0}, "rates": [{"celsius": 25, "barrier_by_ωB97M-V_kJ_per_mol": 125.1, "log10_of_the_rate_per_second_with_1_mol_per_L_of_etchant": {"ωB97M-V": -9.1, "PBE0-D3(BJ)": -8.9, "r²SCAN-D4": -7.7, "LC-ωPBE-D3(BJ)": -12.8, "ωB97M-V in C-PCM": -7.5}, "log10_of_the_dilute_rate_constant_from_the_separate_reactants_by_ωB97M-V_L_per_mol_s": -9.1}, {"celsius": 80, "barrier_by_ωB97M-V_kJ_per_mol": 138.2, "log10_of_the_rate_per_second_with_1_mol_per_L_of_etchant": {"ωB97M-V": -7.6, "PBE0-D3(BJ)": -7.4, "r²SCAN-D4": -5.9, "LC-ωPBE-D3(BJ)": -10.7, "ωB97M-V in C-PCM": -6.2}}], "net_reaction": {"about": "That bond's reaction with the neutral reagent, between separate molecules in the continuum with no explicit water, each at 1 mol/L but for water, which is pure. Against eight measured equilibria, ωB97M-V's net reactions are 28 kJ/mol (109%) too favourable for the four in which HF replaces a borate's OH, and 6 (47%) off on average for the rest. Against the NBS tables (Wagman et al., J. Phys. Chem. Ref. Data 11, Suppl. 2, 1982), ωB97M-V in SMD hydrates a lone HF 14 kJ/mol (43%) too weakly, and a water 4 kJ/mol (16%) too strongly, which by itself makes the side with HF too high.", "smiles": "F + O[Si](O)(O)C[Si](O)(O)O >> C[Si](O)(O)O + O[Si](O)(O)F", "free_energy_at_25_C_kJ_per_mol": {"ωB97M-V": -126.7, "PBE0-D3(BJ)": -119.6, "r²SCAN-D4": -132.6, "LC-ωPBE-D3(BJ)": -119.7, "CCSD(T)": -129.5, "ωB97M-V in C-PCM": -127.6}, "energy_without_thermal_terms_by_ωB97M-V_kJ_per_mol": -113.6}, "other_saddles_or_held_points": {"about": "These are the structures' own B3LYP-D4 energies, with no thermal terms, above the reactants' complex. None is on the paths above.", "list": [{"between": ["the reactants' complex", "an adduct"], "is_a_saddle": true, "energy_kJ_per_mol": 99.9, "changing_bonds_ang": ["Si–O 2.10", "F–H 1.13", "O–H 1.22"]}]}, "starts_in_the_search": 9290, "series": ["Si(OH)₃ bound to a bridging C, in which what changes is the group that leaves", "Si(OH)₃–CH₂Si(OH)₃ with each etchant"], "structures_ang": {"the separate cluster": ["O -1.604 1.434 -2.209", "Si -0.582 0.486 -1.341", "O -1.044 -1.072 -1.614", "O 0.937 0.797 -1.904", "C -0.642 0.689 0.497", "Si 0.423 -0.530 1.393", "O 1.918 -0.326 0.718", "O -0.129 -2.071 1.217", "O 0.475 -0.386 3.029", "H -1.413 2.381 -2.287", "H -1.070 -1.414 -2.521", "H 1.656 0.492 -1.321", "H -1.683 0.580 0.847", "H -0.311 1.711 0.750", "H 2.656 -0.885 1.008", "H -0.440 -2.306 0.327", "H 0.852 0.420 3.411"], "the reactants' complex": ["O -0.995 0.329 1.658", "Si -0.558 -1.214 1.260", "O -1.413 -2.251 2.223", "O 1.030 -1.449 1.563", "C -1.073 -1.597 -0.479", "Si -0.209 -0.797 -1.911", "O -0.217 0.851 -1.774", "O -1.021 -1.278 -3.266", "O 1.350 -1.255 -2.094", "F 2.806 -0.667 -0.078", "O 2.020 1.820 -0.318", "O -2.270 1.795 -0.288", "O 0.881 2.158 2.107", "H -0.277 0.986 1.891", "H -1.366 -2.120 3.183", "H 1.744 -1.125 0.930", "H -2.146 -1.344 -0.558", "H -1.001 -2.691 -0.620", "H -0.997 1.268 -1.321", "H -0.707 -0.959 -4.126", "H 1.981 -1.045 -1.341", "H 2.425 0.920 -0.202", "H 1.235 1.630 -0.875", "H -2.193 2.737 -0.075", "H -1.917 1.321 0.503", "H 1.357 2.084 1.234", "H 1.532 1.895 2.775"], "saddle 1": ["O 0.738 -1.927 1.688", "Si 1.432 -0.432 1.604", "O 2.256 -0.155 3.015", "O 2.659 -0.386 0.519", "C 0.094 0.814 1.296", "Si -1.084 0.566 -0.133", "O -0.664 -0.498 -1.365", "O -2.710 0.874 0.067", "O -0.725 1.996 -0.999", "F -1.615 -1.243 0.845", "O 2.005 -0.149 -2.093", "O -3.259 -3.000 -0.278", "O 1.822 2.596 -1.756", "H -0.213 -1.880 1.409", "H 1.758 -0.243 3.840", "H 2.443 -0.344 -0.451", "H -0.518 0.833 2.215", "H 0.557 1.810 1.204", "H -0.849 -1.425 -1.153", "H -3.168 0.155 0.526", "H -1.265 2.139 -1.791", "H 1.046 -0.336 -1.981", "H 2.044 0.836 -2.114", "H -2.633 -2.366 0.150", "H -2.797 -3.852 -0.258", "H 0.883 2.450 -1.472", "H 1.764 3.169 -2.535"], "intermediate 1": ["O 1.327 1.856 -2.302", "Si 1.088 0.847 -1.008", "O 1.650 1.682 0.301", "O 2.025 -0.499 -1.127", "C -0.719 0.472 -0.981", "Si -1.405 -0.640 0.377", "O -1.285 -2.095 -0.633", "O -3.066 -0.893 0.556", "O -0.351 -1.278 1.560", "F -1.564 0.761 1.480", "O -0.437 3.237 1.460", "O 0.802 -2.667 -2.147", "O 1.629 0.236 2.584", "H 2.230 2.166 -2.472", "H 1.714 1.181 1.158", "H 1.633 -1.299 -1.568", "H -1.236 1.445 -0.940", "H -0.953 0.025 -1.962", "H -1.722 -2.876 -0.263", "H -3.479 -0.241 1.141", "H 0.015 -2.136 1.303", "H 0.387 2.935 1.028", "H -0.944 2.400 1.519", "H -0.027 -2.498 -1.609", "H 0.535 -2.557 -3.072", "H 0.867 -0.337 2.304", "H 1.287 0.776 3.312"], "saddle 2": ["O -0.593 -0.092 1.714", "Si 1.080 -0.237 1.593", "O 1.638 -0.749 3.094", "O 1.421 -1.619 0.740", "C 1.644 1.299 0.876", "Si -0.041 1.952 -1.327", "O -1.234 1.179 -0.518", "O 1.212 1.050 -1.908", "O 0.298 3.482 -0.837", "F -0.830 2.290 -2.712", "O -2.138 -2.298 1.247", "O -2.132 -1.309 -1.336", "O 0.586 -1.720 -1.900", "H -1.127 -0.924 1.682", "H 1.725 -0.050 3.757", "H 1.125 -1.658 -0.201", "H 2.740 1.371 0.766", "H 1.287 2.172 1.451", "H -1.017 0.769 0.369", "H 1.721 0.934 -1.051", "H 0.858 3.507 -0.044", "H -2.207 -2.058 0.293", "H -1.611 -3.111 1.263", "H -2.879 -1.337 -1.953", "H -1.956 -0.355 -1.160", "H 0.820 -0.788 -2.091", "H -0.392 -1.699 -1.808"], "the products' complex": ["O 0.495 -1.377 1.620", "Si -0.675 -1.778 0.527", "O -0.365 -1.061 -0.928", "O -2.154 -1.283 1.073", "C -0.675 -3.607 0.314", "Si 0.712 2.353 -1.202", "O 1.360 2.706 0.286", "O 1.867 1.727 -2.179", "O -0.612 1.516 -1.034", "F 0.439 3.805 -1.886", "O -2.096 1.447 1.113", "O 0.363 1.226 2.421", "O 2.135 -0.969 -1.986", "H 0.510 -0.436 1.939", "H -0.484 -0.051 -0.992", "H -2.283 -0.304 1.137", "H -0.875 -4.115 1.271", "H 0.304 -3.953 -0.057", "H 2.244 3.101 0.320", "H 2.016 0.746 -2.140", "H -1.444 -3.918 -0.410", "H -1.575 1.583 0.258", "H -2.845 2.060 1.089", "H 0.835 1.746 1.733", "H -0.579 1.380 2.192", "H 1.228 -1.143 -1.627", "H 2.153 -1.402 -2.853"]}, "run_times": ["search by a learned potential (OrbMol-v2) plus a model of solvation (27 atoms): 934 s on 32 vCPUs (AMD EPYC).", "convergence of saddles, with the descents to their ends, by B3LYP-D4 in C-PCM water, in PySCF, 4 runs (27 atoms): 97 to 810 s each on 8 vCPUs (AMD EPYC, Intel Xeon).", "relaxation of the lowest candidates by B3LYP-D4 in C-PCM water, in PySCF, 4 runs (17 to 27 atoms): 227 to 473 s each on 8 vCPUs (AMD EPYC, Intel Xeon).", "vibrations by B3LYP-D4 in C-PCM water, in PySCF, 5 runs (27 atoms): 549 to 837 s each on 32 vCPUs (AMD EPYC, Intel Xeon).", "search by a learned potential (OrbMol-v2) plus a model of solvation, 3 runs (10 to 17 atoms): 84 to 189 s each on 16 vCPUs (AMD EPYC, Intel Xeon).", "vibrations by B3LYP-D4 in C-PCM water, in PySCF (17 atoms): 215 s on 16 vCPUs (AMD EPYC).", "relaxation of the lowest candidates by B3LYP-D4 in C-PCM water, in PySCF, 4 runs (2 to 11 atoms): 12 to 149 s each on 4 vCPUs (AMD EPYC, Intel Xeon).", "vibrations by B3LYP-D4 in C-PCM water, in PySCF, 4 runs (2 to 11 atoms): 7 to 157 s each on 4 vCPUs (AMD EPYC, Intel Xeon).", "search by a learned potential (OrbMol-v2) plus a model of solvation, 2 runs (2 to 8 atoms): 11 to 142 s each on 4 vCPUs (AMD EPYC).", "def2-TZVPD single points in PySCF, in four functionals in SMD water, and in ωB97M-V also in C-PCM and a vacuum, 5 runs (27 atoms): 454 to 674 s each on 8 vCPUs (AMD EPYC).", "def2-TZVPD single points in PySCF, in four functionals in SMD water, and in ωB97M-V also in C-PCM and a vacuum, 5 runs (2 to 17 atoms): 11 to 321 s each on 4 vCPUs (AMD EPYC, Intel Xeon)."]}